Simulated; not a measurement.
{"series": "Capture at the levels of Y_Hf–Y_Hf in Hf₀.₅Zr₀.₅O₂ in hafnia's polar orthorhombic form, with Hf and Zr in alternate (001) planes", "what_changes": "the charge", "about": "These values are gathered from the members' own records, and the series may have further members that aren't given here. A pair of members is compared in the methods that have both. The methods disagree on it if two put it in opposite orders, each by more than any stated margin, and it's otherwise too close to tell if one is within that margin. Signs are counted likewise. A percentage is null where the mean size is within the margin. Agreement between methods doesn't show that they're right.", "quantities": [{"quantity": "the level above the valence band, in eV", "methods_and_checks": ["DFT, in supercells of 120 to 224 sites, with the screened hybrid HSE06, r²SCAN with 1/ε∞ of exact exchange (DD-r²SCAN), the middle-range hybrid HISS and plain r²SCAN. Each has its own band edges and its own curves, along the line between the two charges' minima. A small v is a vacancy. HSE06's levels passed their lab check, missing 55 measured ones, mostly in Si, Ge and GaN, by 0.13 eV on average (10% of the gap), while HISS's and r²SCAN's failed it. HSE06's differences within a host missed by 0.14 eV, nearly their own mean size, its only three in oxides were about 0.4 eV too shallow, and no gate oxide or silicon nitride was checked."], "members": [{"member": "(+2/+1)", "note": "Its own record has further notes. It's outside the gap in r²SCAN. The search for starts, in HSE06 or r²SCAN, met a state well under its own lowest Y_Hf–Y_Hf(+2), at this charge or another, in which the host had rearranged further or another defect had formed. That state wasn't taken as a start.", "HSE06": 0.43, "HISS": 0.92, "r²SCAN": -0.16}, {"member": "(+1/0)", "note": "Its own record has further notes. It's outside the gap in r²SCAN.", "HSE06": 0.49, "DD-r²SCAN": 0.86, "HISS": 0.96}, {"member": "(0/-1)", "note": "-1 is never the stable charge. Its own record has further notes.", "HSE06": 1.32, "DD-r²SCAN": 1.41, "HISS": 1.79, "r²SCAN": 0.18}, {"member": "(-1/-2)", "note": "-1 is never the stable charge. Its own record has further notes.", "HSE06": 0.75, "DD-r²SCAN": 1.14, "HISS": 1.23, "r²SCAN": 0.16}]}, {"quantity": "the mean of the two charges' relaxation energies, in eV", "methods_and_checks": ["DFT, in supercells of 120 to 224 sites, with the screened hybrid HSE06, r²SCAN with 1/ε∞ of exact exchange (DD-r²SCAN), the middle-range hybrid HISS and plain r²SCAN. Each has its own band edges and its own curves, along the line between the two charges' minima. A small v is a vacancy. These missed their lab check: 20 in HSE06, mostly in GaN, were too large by 0.17 eV on average (53% of their mean), as an offset and not a factor, though changes within a host were good to 28%."], "members": [{"member": "(+2/+1)", "note": "Its own record has further notes. HSE06's, DD-r²SCAN's, HISS's and r²SCAN's rest on an extended curve.", "HSE06": 1.2, "DD-r²SCAN": 1.25, "HISS": 1.39}, {"member": "(+1/0)", "note": "Its own record has further notes. HSE06's, DD-r²SCAN's and r²SCAN's rest on an extended curve.", "HSE06": 1.28, "DD-r²SCAN": 1.23, "HISS": 1.35}, {"member": "(0/-1)", "note": "-1 is never the stable charge. Its own record has further notes. HSE06's, DD-r²SCAN's, HISS's and r²SCAN's rest on an extended curve.", "HSE06": 3.45, "DD-r²SCAN": 3.63, "HISS": 4.09}, {"member": "(-1/-2)", "note": "-1 is never the stable charge. Its own record has further notes. HSE06's, DD-r²SCAN's, HISS's and r²SCAN's rest on an extended curve.", "HSE06": 1.15, "DD-r²SCAN": 1.24, "HISS": 1.38}]}, {"quantity": "the classical barrier to capturing an electron, in eV, where the level is in the gap and the curves give one under 2.5", "methods_and_checks": ["DFT, in supercells of 120 to 224 sites, with the screened hybrid HSE06, r²SCAN with 1/ε∞ of exact exchange (DD-r²SCAN), the middle-range hybrid HISS and plain r²SCAN. Each has its own band edges and its own curves, along the line between the two charges' minima. A small v is a vacancy. These missed their lab check: half of 16 in HSE06 were 0.12 to 2.3 eV where the measured activation energy is under 0.09, so a high one doesn't show that the real capture is slow."], "members": [{"member": "(+2/+1)", "note": "Its own record has further notes. HSE06's is over 2.5."}, {"member": "(+1/0)", "note": "Its own record has further notes."}, {"member": "(0/-1)", "note": "-1 is never the stable charge. Its own record has further notes. HSE06's and HISS's rest on an extended curve.", "HSE06": 0.0, "HISS": 0.01}, {"member": "(-1/-2)", "note": "-1 is never the stable charge. Its own record has further notes."}]}, {"quantity": "the classical barrier to capturing a hole, in eV, where the level is in the gap and the curves give one under 2.5", "methods_and_checks": ["DFT, in supercells of 120 to 224 sites, with the screened hybrid HSE06, r²SCAN with 1/ε∞ of exact exchange (DD-r²SCAN), the middle-range hybrid HISS and plain r²SCAN. Each has its own band edges and its own curves, along the line between the two charges' minima. A small v is a vacancy. These missed their lab check: half of 16 in HSE06 were 0.12 to 2.3 eV where the measured activation energy is under 0.09, so a high one doesn't show that the real capture is slow."], "members": [{"member": "(+2/+1)", "note": "Its own record has further notes. HSE06's, DD-r²SCAN's and HISS's rest on an extended curve.", "DD-r²SCAN": 0.03, "HISS": 0.04}, {"member": "(+1/0)", "note": "Its own record has further notes. HSE06's and DD-r²SCAN's rest on an extended curve.", "HSE06": 0.09, "DD-r²SCAN": 0.02, "HISS": 0.03}, {"member": "(0/-1)", "note": "-1 is never the stable charge. Its own record has further notes. r²SCAN's rests on an extended curve."}, {"member": "(-1/-2)", "note": "-1 is never the stable charge. Its own record has further notes. HSE06's, DD-r²SCAN's, HISS's and r²SCAN's rest on an extended curve.", "HSE06": 0.02, "DD-r²SCAN": 0.0, "HISS": 0.0}]}]}